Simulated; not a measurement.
{"defect": "one of the stack's own Si–Si bonds", "passivant": "2 F", "place": "1.2 Å into the Si from interface 1, Si(001) under nitrided SiO₂", "stack": "nitrided SiO₂ on Si(001)", "series": ["the passivants of one bond (at Si128–Si129, one of the stack's own Si–Si bonds) in a stack of nitrided SiO₂ on Si(001), by the passivant"], "model": "The clean cell has 262 atoms and is 12.2 × 12.2 Å in the plane. It repeats 18 Å of Si and 12 Å of amorphous SiO₂, with no vacuum. In the plane the Si has r²SCAN's lattice constant (a = 5.444 Å). The film is one small, fully bonded network of about 2.3 g/cm³, which stands in for the glass. It has six N atoms near interface 1 and three near interface 2, but its band edges and permittivity are taken as the pure oxide's. The channel's atoms with one, two and three bonds to O or N number 4, 4 and 2 at interface 1, and 4, 6 and 1 at interface 2. The cell is one of 48 networks that were annealed by switching bonds under a model of springs, with five H atoms on chosen sorts of site. The learned potential PET-MAD relaxed the lowest, and r²SCAN chose among eight for a low energy, a clean gap, a small field in the channel and a usual density. The cell was aged until 47 anneals and pushes with PET-MAD proposed nothing that r²SCAN put 0.01 eV lower. r²SCAN then relaxed its atoms and its period. A real interface has many local structures, and this is only one.", "method": "Plane-wave PAW DFT in our DFT code, with waves that fade out about a cutoff of 510 eV and end at 561, the one k-point (¼, ¼, ¼) and 0.01 eV of Gaussian smearing. The meta-GGA r²SCAN and the screened hybrid HSE06 each relaxed all the atoms, at a fixed lattice. The learned potential PET-MAD, which knows no charge, relaxed 44 starts of the bare defect and 54 with the passivant, and proposed their forms. Rough neutral single points, and then the relaxed states' orbitals, suggested which charges could be stable with the Fermi level between about -1.6 and 2.7 eV on HSE06's scale below. No charge past ±4 was tried, nor past ±2 in a cell that differs from the clean one only by an O atom or an added H. r²SCAN relaxed the likeliest forms, and any that were built by rule, with the charge +2, +1 or 0 when bare and +2, +1 or 0 with the passivant. In each charge that the bare defect or the passivated one held, it also relaxed any new form among the lowest two that another learned potential found from those forms and 32 or more distortions. For the bare and the passivated defect that search had two rounds, whose starts and forms are counted together, repeats included. The second had more and other distortions, and handed up to twice as many forms to r²SCAN. HSE06 relaxed the lowest of them, and further starts. Each charge's lowest state was then solved again with a free spin and a search for lower electronic states. A charge counts only if it stays at the defect, and its periodic images are removed by this study's own solution of Komsa and Pasquarello's model for layered dielectrics. The single points are only of the charges that HSE06 holds. So small a cell can't show a shallow level. A layer's band edges are calculated apart, in the same functional on a k-mesh, and lined up by the potential at its inner atoms. They are the bulk material's, and lack a thin layer's confinement, though a monolayer's are those of the lone sheet. A crystal's have r²SCAN's shift from spin–orbit coupling, which nothing else has, and a glass's lie in the tails of its bands. No energy has vibrations or temperature.", "known_errors": "Against 10 measured activation energies of H₂'s reaction with dangling bonds and of the H's loss, with zero-point terms, HSE06 was 0.35 eV off on average (16% of their size). That missed our marks, but beat predicting no change between like cases. The others' mean misses were: HISS 0.36 eV (17%), r²SCAN 0.39 eV (18%). At the Si and Ge of a channel, its barriers counted from H₂ in the gas were on average 0.33 eV too low (21%), and its energies to free an H atom 0.48 eV too high (18%). Some of the measured barriers count from H₂ dissolved in the oxide, which could move that first error by 0.1 eV (6%) either way. Those are all in Si, SiGe, SiC or SiO₂, and no other material's, passivant's or step's energy was checked. r²SCAN's anharmonic X–H stretches were on average 2.6% from 12 measured ones, some of them on free surfaces. That failed our check, as it did no better between like cases than predicting no change. Against 10 measured levels of dangling bonds at Si and SiC under SiO₂, HSE06 was 0.58 eV off on average (28% of the gap). That failed our check, as it did no better between like cases than predicting no change. On Si its +1/0 levels were on average 0.31 eV too low (28%), and its 0/−1 levels 0.13 eV too high (12%). On SiC those of a C adatom over a second-layer C, which may not be the measured centre, were 2.01 eV too high (62%). Against 46 measured levels of main-group defects in bulk crystals, placed in the middle of such stacks' channels, HSE06 gave a value for 43, and was 0.13 eV off on average (7% of the gap). That missed our marks, but beat predicting no change between like cases. Against 24 measured levels of transition metals placed likewise, HSE06 was 0.18 eV off on average (13% of the gap). That passed our check. Against 9 measured levels in insulators, which are less surely assigned, HSE06 gave a value for 7, and was 0.54 eV off on average (8% of the insulator's calculated gap), mostly too low. That missed our marks, but beat predicting no change between like cases. Against 36 measured valence offsets at insulators, HSE06 was 0.73 eV off on average (36% of their size), mostly too low. That missed our marks, but beat predicting no change between like cases. HSE06's isotropic hyperfine couplings were a median of 22% from 9 measured ones. That missed our marks, but beat predicting no change between like cases. A 4×4 k-mesh moved r²SCAN's formation energies of seven defects by up to 0.03 eV (about 1%) in a stack on Si that is 12 Å wide, and a Si vacancy's by 0.18 eV (about 5%) in one of 11 Å. The search for forms had one round unless the method says two, and it can miss a lower one, above all in a glass. After one round, a harder search put some charge over 0.1 eV lower in r²SCAN in 18 of 70 random defects, by 0.55 eV on average (19% of those formation energies) and up to 1.3. After two, a third round did so in 8 of 50 others, by 0.47 eV on average (23% of those formation energies) and up to 1.0. A state with fewer than two unpaired electrons had our DFT code's light search for lower electronic states, and its standard one lowered none of 180 such states. In 139 defects, VASP's r²SCAN levels on the same structures differed by 0.02 eV on average (0.8% of the first layer's HSE06 gap). In 73 cases drawn at random, a wider search from another seed found a passivated form over 0.1 eV lower in r²SCAN for 21, by up to 3.44 eV (74% of its binding energy). In 69 cases, VASP's r²SCAN binding energy on the same structures differed by 0.03 eV on average (0.5%).", "notes": ["The lone interstitial: In HSE06's charge +1 it brings the new bonds Si70–F263 and Si72–F263. In HSE06's charge −1 it brings the new bond Si83–F263.", "Bare: Other charges were tried only in r²SCAN, which gave none that HSE06 took up. This cell can't show a shallow level.", "With the passivant: Other charges were tried only in r²SCAN, which gave none that HSE06 took up. This cell can't show a shallow level."], "conventions": "Edges, levels and orbitals count from each functional's own valence edge of Si, where that layer comes nearest to the bare defect, though a lone interstitial inside that layer counts from the edge at its own place. A built-in field makes that edge vary with depth, which moves any energy that changes the charge. A binding energy is what it takes to remove the passivant, and a reaction energy is negative where passivation gives energy off. An energy at an edge or at mid-gap has the Fermi level there in Si, and each defect in its lowest held charge. Atoms keep their numbers in the clean stack, added ones follow those, and z runs across the layers. Each near atom is at its periodic image nearest the defect, so a bond may cross the cell's edge. An IAO charge is an atom's charge in our DFT code's intrinsic atomic orbitals.", "band_edges_eV": {"HSE06": {"Si": {"valence": 0.0, "conduction": 1.13}, "amorphous SiO₂": {"valence": -3.81, "conduction": 3.66}}, "HISS": {"Si": {"valence": 0.0, "conduction": 1.41}, "amorphous SiO₂": {"valence": -4.31, "conduction": 4.23}}, "TASK": {"Si": {"valence": 0.0, "conduction": 1.0}, "amorphous SiO₂": {"valence": -3.62, "conduction": 4.88}}, "r²SCAN": {"Si": {"valence": 0.0, "conduction": 0.76}, "amorphous SiO₂": {"valence": -3.22, "conduction": 3.14}}, "G₀W₀ from HSE06, in the bulk crystal, on HSE06's scale, with no like correction to the defect's levels": {"known_error": "G₀W₀'s edges aren't shown to be better than the hybrids'. It has no vertex terms or vibrations, its gap of Si is 1.41 eV, or 26% over the 1.12 measured at room temperature, and a start from r²SCAN made seven crystals' gaps 6 to 15% narrower.", "Si": {"valence": -0.55, "conduction": 0.86}}}, "binding_energy_eV": {"against 2 free F atoms": {"with both in charge 0": {"HSE06": 9.17, "HISS": 9.47, "r²SCAN": 9.63}, "at the valence edge": {"HSE06": 9.17, "HISS": 9.47, "r²SCAN": 9.63}, "at mid-gap": {"HSE06": 9.17, "HISS": 9.47, "r²SCAN": 9.63}, "at the conduction edge": {"HSE06": 9.17, "HISS": 9.47, "r²SCAN": 9.63}}, "against 2 separate atoms of interstitial F, as found at one place 8.7 Å into the Si": {"at the valence edge, where HSE06 gives that the charge +1": {"HSE06": 2.92, "r²SCAN": 3.46}, "at mid-gap, where HSE06 gives that the charge +1": {"HSE06": 4.05, "r²SCAN": 4.22}, "at the conduction edge, where HSE06 gives that the charge −1": {"HSE06": 3.98, "r²SCAN": 4.24}}}, "reaction_energy_at_mid-gap_eV": {"exchanging atoms with F₂ molecules": {"HSE06": -7.61, "HISS": -8.18, "r²SCAN": -7.92}, "from 2 HF, giving off H₂": {"HSE06": -1.8, "HISS": -2.1, "r²SCAN": -2.29}}, "effect on the gap of Si": {"bare, it is neutral across the gap; with the passivant, it is neutral across the gap": ["HSE06", "HISS", "r²SCAN"]}, "lowest_held_charges_as_the_Fermi_level_rises_through_that_gap": {"bare": {"HSE06": ["0"], "HISS": ["0"], "TASK": ["0"], "r²SCAN": ["0"]}, "passivated": {"HSE06": ["0"], "HISS": ["0"], "r²SCAN": ["0"]}}, "charge_transition_levels_eV": {"bare": "No deep level was found.", "passivated": "No deep level was found."}, "agreement_of_the_functionals": {"spread_of_the_binding_energy_at_mid-gap": "0.46 eV, or 5% of HSE06's binding energy", "all_give_the_reaction_with_the_elements_one_sign": true, "all_give_one_effect_on_the_gap": true}, "bare_at_mid-gap_in_HSE06": [{"charge": "0", "net_spin_moment_mu_B": 0, "atoms": [{"atom": "Si128", "bonds_angstrom": {"N142": 1.764, "Si117": 2.351, "Si112": 2.376, "Si129": 2.515}, "bond_angles_degrees": [102.6, 103.7, 104.7, 107.9, 115.4, 120.9], "iao_charge": 0.41, "iao_charge_in_the_clean_stack": 0.41}, {"atom": "Si129", "bonds_angstrom": {"O240": 1.678, "Si118": 2.355, "Si119": 2.355, "Si128": 2.515}, "bond_angles_degrees": [103.4, 105.1, 108.6, 108.7, 109.7, 120.7], "iao_charge": 0.53, "iao_charge_in_the_clean_stack": 0.53}], "distances_across_the_defect_angstrom": {"Si128–Si129": 2.51}, "largest_move_of_a_host_atom_angstrom": {"within 5 Å": 0.0, "beyond": 0.0}, "included_correction_for_periodic_images_eV": 0.0}], "passivated_in_HSE06": [{"charge": "0", "net_spin_moment_mu_B": 0, "atoms": [{"atom": "F263", "bonds_angstrom": {"Si128": 1.657}, "iao_charge": -0.53}, {"atom": "F264", "bonds_angstrom": {"Si129": 1.644}, "iao_charge": -0.55}, {"atom": "Si128", "bonds_angstrom": {"F263": 1.657, "N142": 1.732, "Si117": 2.325, "Si112": 2.368}, "bond_angles_degrees": [96.6, 98.9, 103.3, 109.6, 113.2, 129.2], "iao_charge": 0.95, "iao_charge_in_the_clean_stack": 0.41}, {"atom": "Si129", "bonds_angstrom": {"O240": 1.631, "F264": 1.644, "Si119": 2.335, "Si118": 2.34}, "bond_angles_degrees": [94.3, 94.6, 96.3, 115.4, 120.3, 122.0], "iao_charge": 1.09, "iao_charge_in_the_clean_stack": 0.53}], "distances_across_the_defect_angstrom": {"Si128–Si129": 3.88}, "new_bonds_angstrom": {"Si128–F263": 1.66, "Si129–F264": 1.64}, "broken_bonds_angstrom": {"Si128–Si129": 3.88}, "largest_move_of_a_host_atom_angstrom": {"within 5 Å": 0.95, "beyond": 0.07}, "included_correction_for_periodic_images_eV": 0.0, "near_atoms_angstrom": {"Si129": [-0.36, 1.07, -0.06], "F263": [0.41, -1.05, 0.27], "O240": [-0.42, 1.06, 1.57], "Si119": [1.65, 1.37, -1.23], "Si118": [-2.11, 0.15, -1.31], "Si128": [0.77, -2.65, 0.0], "F264": [-0.83, 2.63, -0.21], "O228": [-1.18, -1.17, 2.62], "Si174": [-1.05, 0.43, 2.9], "Si110": [2.18, -0.47, -2.58], "N142": [0.52, -3.25, 1.61], "Si117": [-0.97, -3.36, -1.37], "Si112": [2.8, -2.29, -1.16], "Si157": [-0.95, -2.78, 2.45], "Si109": [1.0, 3.22, -2.58], "Si106": [-2.73, 2.04, -2.57], "Si126": [-1.53, 4.78, 0.06], "Si160": [1.77, -3.91, 2.61], "Si165": [-1.05, 4.45, 2.35], "H132": [1.41, -4.96, 0.21], "Si115": [-3.3, 3.87, -1.18], "Si120": [0.33, 5.08, -1.3], "O195": [3.15, -3.99, 1.78]}}], "higher_forms_with_the_passivant": {"charge 0": {"r²SCAN": [{"eV_higher": 1.18, "net_spin_moment_mu_B": 0, "new_bonds_angstrom": {"Si128–F263": 1.69, "Si128–F264": 1.94, "Si129–F264": 1.7}, "broken_bonds_angstrom": {"Si128–Si129": 3.44}}]}}, "charges_tried_and_not_held_with_the_passivant": {"r²SCAN": {"+2": "a hole lay in the stack's own filled states, wholly or in part", "+1": "a hole lay in the stack's own filled states, wholly or in part"}}, "run_times": ["r²SCAN relaxation in our DFT code, 34 runs (262 to 264 atoms): 54 to 724 s each on 16 vCPUs (AMD EPYC, AMD EPYC 9755, Intel Xeon, Intel Xeon 6975P-C, Intel Xeon Platinum 8259CL).", "search of the defect's forms with the learned potential PET-MAD, 6 runs (262 to 264 atoms): 287 to 483 s each on 16 vCPUs (AMD EPYC, Intel Xeon).", "r²SCAN single point with a search for lower states in our DFT code, 5 runs (262 to 264 atoms): 113 to 335 s each on 16 vCPUs (AMD EPYC, AMD EPYC 9755, Intel Xeon).", "r²SCAN rough single points on the proposed forms in our DFT code, 11 runs (262 to 264 atoms): 38 to 516 s each on 16 vCPUs (AMD EPYC, AMD EPYC 9755, Intel Xeon, Intel Xeon 6975P-C).", "relaxations with a learned potential, and not DFT, 8 runs (262 to 264 atoms): 3 to 13 s each on one shared H100.", "HSE06 relaxation in our DFT code, 2 runs (262 atoms): 13 to 19 s each on one H200.", "HSE06 single point with a search for lower states in our DFT code, 2 runs (262 atoms): 33 to 37 s each on one H200.", "HISS single point with a search for lower states in our DFT code, 2 runs (262 atoms): 49 to 62 s each on one H200.", "TASK single point with a search for lower states in our DFT code, 2 runs (262 atoms): 124 to 135 s each on 16 vCPUs (AMD EPYC).", "HSE06 relaxation in our DFT code, 5 runs (263 to 264 atoms): 671 to 2,428 s each on 16 vCPUs (AMD EPYC 9755, Intel Xeon).", "HSE06 single point with a search for lower states in our DFT code, 4 runs (263 to 264 atoms): 686 to 1,994 s each on 32 vCPUs (AMD EPYC, AMD EPYC 9755, Intel Xeon).", "HISS single point with a search for lower states in our DFT code (264 atoms): 51 s on one H100."]}